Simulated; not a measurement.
{"title": "The residual resistivity of amorphous Mo36Si24O40", "composition, at.%": {"Mo": 35.7, "Si": 24.3, "O": 40.0}, "series": ["The residual resistivity of amorphous Mo–Si–O with Mo:Si about 3:2", "The residual resistivity of amorphous Mo–Si–O with about 40 at.% O"], "method": "The Kubo–Greenwood formula, summed by our own script on the levels and velocities of plane-wave PAW DFT in VASP 6.6.1, in r²SCAN, PBEsol and LDA, all on structures that PBEsol relaxed at 520 eV on 2×2×2 k-points. Each method has one self-consistent run on each cell, on 8 other inequivalent k-points, at 400 eV, with a Gaussian smearing of 0.1 eV and the PBE PAW datasets O, Si and Mo. The runs have no spin, and no moments were tried. A periodic cell conducts perfectly by itself, so each one's conductivity, as a mean over directions, was summed with an added scattering rate η of 0.1 to 0.5 eV (a Lorentzian's half width), and fitted to 1/(ρ + aη) + cη. The result is the cells' mean ρ, and the extrapolation is our own. The atoms are at rest, so it leaves out phonons, as well as grain boundaries, surfaces, spin–orbit coupling and localisation beyond the cell.", "structures found by": "Three glasses of 140 atoms in a cube were quenched on the learned potential PET-MAD-XS, which has no spin, with every mass set to 40 u. Each random packing was held at 4200 K for 4 ps, cooled to 1260 K at a fixed volume, in 20 ps, and then further at zero pressure. The learned potential PET-MAD relaxed its atoms, and PBEsol then relaxed those and its volume. That is a far faster quench than any real one, and a deposited film may be less dense, differently ordered, partly crystalline or of several phases.", "our tests": "We haven't tested the size of the glass's cell, or the speed of its quench.", "lab check": "This method missed its lab check on glasses. r²SCAN (or PBEsol, for one with moments) was off by a factor of 1.5 on average, where our limit for passing is 1.35, against the measured resistivities of 14 amorphous alloys of transition metals with Si, Al or N. It was too low for 12 of them, and sevenfold too low for the richest in Si. It also put two of Ti with Si in the wrong order, among three pairs that differ only in composition. All were of two elements, only one had N, and none had Cu, Ru, Rh, Ir, B, C, O or two transition metals.", "doubts": ["In our lab check, glasses with 65% of Si or more came out too low, by up to sevenfold.", "Some of these results are doubtful; see the notes after them."], "results": {"r²SCAN": {"the residual resistivity, in µΩ·cm": 578, "the same from each cell alone, µΩ·cm": [588, 471, 674], "the same from η of 0.2 to 0.6 eV, µΩ·cm": 563, "states at the Fermi level, per eV and atom": 0.31}, "PBEsol": {"the residual resistivity, in µΩ·cm": 541, "the same from each cell alone, µΩ·cm": [559, 457, 607], "the same from η of 0.2 to 0.6 eV, µΩ·cm": 521, "states at the Fermi level, per eV and atom": 0.34}, "LDA": {"the residual resistivity, in µΩ·cm": 536, "the same from each cell alone, µΩ·cm": [556, 454, 598], "the same from η of 0.2 to 0.6 eV, µΩ·cm": 516, "states at the Fermi level, per eV and atom": 0.34}}, "the methods' range, as % of their mean": 8, "each element's rough share of the states at the Fermi level within the atoms' spheres, in r²SCAN, %": {"Mo": 93, "Si": 3, "O": 5}, "the relaxed cells, in PBEsol": {"density, g/cm³": 5.76, "shortest and typical distance from an atom of the first element to the nearest of the second, Å": {"Si–Si": [2.33, 2.92], "Si–Mo": [2.35, 2.59], "Si–O": [1.57, 1.64], "Mo–Mo": [2.27, 2.53], "Mo–O": [1.92, 2.12], "O–O": [2.31, 2.57]}}, "the first cell": {"vectors, Å": [[12.408, 0.0, 0.0], [0.0, 12.408, 0.0], [0.0, 0.0, 12.408]], "atoms, Å": [["O", 2.82, 6.57, 6.35], ["O", 9.3, 9.18, 7.98], ["O", 1.91, 8.02, 3.81], ["O", 9.79, 6.1, 8.51], ["O", 0.52, 0.74, 5.05], ["O", 1.57, 1.8, 7.35], ["O", 10.32, 11.75, 9.35], ["O", 2.71, 4.39, 7.85], ["O", 1.63, 0.58, 2.58], ["O", 12.4, 7.59, 1.67], ["O", 3.71, 4.29, 5.35], ["O", 0.93, 12.28, 12.16], ["O", 1.26, 2.33, 12.32], ["O", 1.83, 9.94, 11.52], ["O", 10.37, 8.82, 0.5], ["O", 5.5, 8.68, 0.34], ["O", 11.22, 1.39, 11.31], ["O", 0.61, 11.9, 7.1], ["O", 11.86, 7.43, 7.72], ["O", 4.29, 4.86, 0.07], ["O", 11.22, 3.36, 1.25], ["O", 11.46, 4.53, 4.2], ["O", 2.2, 10.74, 4.1], ["O", 11.36, 0.78, 3.11], ["O", 11.57, 10.45, 11.18], ["O", 3.44, 10.44, 9.19], ["O", 12.38, 5.92, 9.67], ["O", 1.45, 5.41, 3.39], ["O", 3.97, 6.35, 3.7], ["O", 4.07, 0.37, 8.91], ["O", 0.87, 2.85, 3.53], ["O", 10.23, 11.7, 6.91], ["O", 1.05, 1.3, 9.89], ["O", 9.74, 5.33, 6.02], ["O", 10.63, 7.88, 10.17], ["O", 3.95, 9.53, 2.81], ["O", 10.66, 5.79, 0.29], ["O", 2.9, 11.88, 6.64], ["O", 1.64, 8.81, 6.81], ["O", 0.76, 5.21, 0.68], ["O", 11.62, 10.66, 5.12], ["O", 11.86, 9.88, 7.93], ["O", 1.2, 8.51, 9.41], ["O", 11.92, 3.94, 11.18], ["O", 2.08, 4.29, 10.39], ["O", 0.18, 10.17, 1.22], ["O", 3.35, 2.82, 1.46], ["O", 3.78, 8.8, 5.4], ["O", 10.61, 7.73, 4.87], ["O", 3.61, 8.1, 10.58], ["O", 11.43, 1.31, 8.14], ["O", 1.15, 4.46, 5.78], ["O", 2.91, 1.43, 5.22], ["O", 0.13, 3.53, 8.7], ["O", 1.29, 7.39, 11.7], ["O", 2.55, 6.88, 1.54], ["Si", 0.5, 4.44, 9.99], ["Si", 11.74, 4.56, 0.26], ["Si", 0.44, 1.96, 8.5], ["Si", 10.01, 0.52, 8.23], ["Si", 0.64, 4.31, 4.24], ["Si", 5.23, 6.36, 8.75], ["Si", 4.69, 11.93, 0.24], ["Si", 6.18, 10.77, 4.59], ["Si", 2.89, 9.28, 4.06], ["Si", 11.79, 10.99, 6.7], ["Si", 7.64, 11.66, 1.08], ["Si", 7.13, 11.85, 8.15], ["Si", 11.16, 6.78, 9.06], ["Si", 2.59, 4.96, 6.37], ["Si", 9.88, 4.8, 4.41], ["Si", 6.0, 2.43, 3.56], ["Si", 8.63, 1.82, 4.17], ["Si", 2.47, 6.63, 3.15], ["Si", 3.19, 8.1, 6.91], ["Si", 9.56, 3.21, 1.37], ["Si", 0.4, 1.27, 11.39], ["Si", 7.54, 6.0, 11.66], ["Si", 1.11, 6.81, 0.78], ["Si", 6.18, 2.73, 10.23], ["Si", 0.46, 1.26, 3.53], ["Si", 0.53, 8.63, 7.96], ["Si", 2.07, 8.49, 10.79], ["Si", 8.23, 3.98, 10.08], ["Si", 0.5, 10.66, 12.1], ["Si", 6.97, 6.35, 3.19], ["Si", 11.52, 8.99, 1.82], ["Si", 3.91, 11.4, 7.9], ["Si", 1.63, 0.57, 6.27], ["Si", 9.31, 2.07, 6.42], ["Mo", 5.88, 9.98, 2.13], ["Mo", 3.95, 3.73, 9.2], ["Mo", 5.83, 10.15, 6.87], ["Mo", 5.48, 11.03, 9.93], ["Mo", 7.99, 4.04, 3.11], ["Mo", 5.92, 5.1, 1.23], ["Mo", 6.63, 7.66, 7.0], ["Mo", 7.47, 3.54, 0.05], ["Mo", 7.56, 9.35, 9.24], ["Mo", 2.7, 1.04, 0.73], ["Mo", 4.68, 2.53, 5.86], ["Mo", 3.28, 11.56, 2.58], ["Mo", 6.84, 10.05, 11.9], ["Mo", 4.71, 8.8, 8.83], ["Mo", 7.94, 1.85, 8.54], ["Mo", 5.75, 12.4, 2.85], ["Mo", 6.41, 4.23, 8.06], ["Mo", 10.16, 9.54, 3.98], ["Mo", 5.22, 1.99, 1.02], ["Mo", 7.41, 8.65, 4.34], ["Mo", 5.36, 4.85, 4.2], ["Mo", 7.14, 3.18, 5.83], ["Mo", 5.76, 7.84, 10.86], ["Mo", 8.8, 9.41, 1.82], ["Mo", 4.49, 0.06, 5.33], ["Mo", 8.81, 8.14, 11.37], ["Mo", 3.08, 3.32, 11.88], ["Mo", 6.99, 0.55, 5.81], ["Mo", 7.09, 7.73, 1.19], ["Mo", 10.22, 9.81, 9.67], ["Mo", 8.47, 11.79, 10.34], ["Mo", 9.26, 7.14, 3.4], ["Mo", 10.02, 12.31, 1.81], ["Mo", 8.4, 10.24, 6.44], ["Mo", 9.78, 10.74, 12.23], ["Mo", 9.33, 7.92, 6.31], ["Mo", 5.38, 7.38, 4.9], ["Mo", 7.79, 6.38, 9.22], ["Mo", 7.65, 5.72, 5.69], ["Mo", 8.97, 5.81, 1.23], ["Mo", 10.17, 0.02, 4.92], ["Mo", 4.11, 1.47, 10.73], ["Mo", 8.34, 11.52, 3.65], ["Mo", 9.48, 1.02, 12.08], ["Mo", 5.38, 1.66, 7.92], ["Mo", 3.53, 1.46, 3.18], ["Mo", 5.43, 4.99, 10.85], ["Mo", 8.97, 4.32, 7.67], ["Mo", 6.69, 0.76, 11.62], ["Mo", 7.8, 1.53, 1.88]]}, "notes_on_the_results": {"doubts": ["Above about 300 µΩ·cm, localisation and the functionals' too small gaps matter, so the true value may be far higher.", "Its elements have begun to part, on the scale of the whole cell, so the value may depend on the cell's size."]}, "run_times": ["melting and quenching, on the learned potential PET-MAD-XS, 3 runs (140 atoms): 1,708 to 1,733 s each on 4 vCPUs (AMD EPYC).", "relaxations with the learned potential PET-MAD, and not DFT, 3 runs (140 atoms): 35 to 40 s each on 4 vCPUs (Intel Xeon).", "PBEsol relaxation, in VASP, 10 runs (140 atoms): 301 to 2,604 s each on 32 vCPUs (AMD EPYC, Intel Xeon).", "r²SCAN single point with optical matrix elements, in VASP, 3 runs (140 atoms): 928 to 940 s each on 32 vCPUs (AMD EPYC).", "PBEsol single point with optical matrix elements, in VASP, 3 runs (140 atoms): 656 to 756 s each on 32 vCPUs (AMD EPYC, Intel Xeon).", "LDA single point with optical matrix elements, in VASP, 3 runs (140 atoms): 540 to 981 s each on 32 vCPUs (AMD EPYC, Intel Xeon)."]}